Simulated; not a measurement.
{"formula": "Y6Sn5", "space_group": "Ibam", "property": "Mössbauer parameters", "of": {"nucleus": "119Sn"}, "method": {"name": "r²SCAN", "program": "dft", "known_error": "In our tests its isomer shifts missed 27 measured ones by 0.12 mm/s on average, and its splittings were typically a quarter off, and too large for tin(II)."}, "notes": ["The parameters are for atoms at rest. Velocities are for the γ ray of 23.87 keV. The splitting has the sign of eQVzz, for the excited level's tabulated quadrupole moment Q of −132 mb (Stone, IAEA, INDC(NDS)-0833, 2021). A site's number counts its element's sites in the structure's order.", "The isomer shift is against CaSnO₃ or SnO₂, from the density at the nucleus by a straight line that is fitted to the measured shifts of 27 sites. How well it ranks similar crystals hasn't been tested.", "Spin–orbit coupling is left out, which can move the gradients at and beside Sn. In our tests it moved some heavy elements' by next to nothing, and Bi's in Bi₂Se₃ by over half."], "structure": {"cell": {"a": 9.331, "b": 20.279, "c": 6.54}, "sites": [["Y", "8g", 0, 0.3039, 0.25], ["Y", "8j", 0.1158, 0.1398, 0], ["Y", "8j", 0.2331, 0.4424, 0], ["Sn", "4a", 0, 0, 0.25], ["Sn", "8j", 0.0957, 0.5764, 0], ["Sn", "8j", 0.1955, 0.7949, 0]], "relaxed_in": "r²SCAN", "starting_structure": "a guess, made by putting other elements into another crystal's structure, and relaxing or resizing it with learned potentials"}, "values": {"sites": {"Sn1": {"isomer_shift_mm_per_s": 1.88, "quadrupole_splitting_mm_per_s": -2.01, "Vzz_1e21_V_per_m2": 23.2, "asymmetry": 0.53, "Vzz_axis": "along c (towards a neighbouring Sn)"}, "Sn2": {"isomer_shift_mm_per_s": 1.99, "quadrupole_splitting_mm_per_s": 1.34, "Vzz_1e21_V_per_m2": -15.1, "asymmetry": 0.67, "Vzz_axis": "at 67° to its shortest bond (to Y)"}, "Sn3": {"isomer_shift_mm_per_s": 1.83, "quadrupole_splitting_mm_per_s": 0.95, "Vzz_1e21_V_per_m2": -10.5, "asymmetry": 0.75, "Vzz_axis": "at 34° to its shortest bond (to Y)"}}, "mean_isomer_shift_mm_per_s": 1.91}, "ground_state": {"method": "r²SCAN", "program": "dft", "energy_above_hull_meV_per_atom": 25, "magnetic_order": "none"}, "notes_on_the_results": {"notes": ["By Löwdin's projections, Sn1's valence shell holds 1.39 s and 3.14 p electrons, of which the p orbital along the axis of Vzz holds 0.83 electrons, and the two across it 1.16 each on average; Sn2's valence shell holds 1.39 s and 3.11 p electrons, of which the p orbital along the axis of Vzz holds 1.13 electrons, and the two across it 0.99 each on average; Sn3's valence shell holds 1.38 s and 3.28 p electrons, of which the p orbital along the axis of Vzz holds 1.14 electrons, and the two across it 1.07 each on average. These counts move charge from anions to cations, so they compare only between sites with like neighbours, and to about 0.03 electron. In our tests such counts followed large changes of a gradient, but not always those of about 10%. In a few test crystals an s electron was worth about +3.6 mm/s of shift, and a p electron −0.4."]}, "run_times": {"this_property": ["r²SCAN single point with electric field gradients, 2 runs (22 atoms): 18 s (144 k-points) and 31 s (320 k-points) on 16 vCPUs (AMD EPYC).", "r²SCAN single point (22 atoms, 144 k-points): 23 s on 16 vCPUs (AMD EPYC).", "Together these used 19 vCPU-minutes."]}}